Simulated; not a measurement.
{"series": "H as an interstitial at the interfaces of NiSi2 (fluorite)", "what_changes": "the other material or the faces that meet", "about": "These values are gathered from the members' own records, and the series may have further members that aren't given here. A pair of members is compared in the methods that have both. The methods disagree on it if two put it in opposite orders, each by more than any stated margin, and it's otherwise too close to tell if one is within that margin. Signs are counted likewise. A percentage is null where the mean size is within the margin. Agreement between methods doesn't show that they're right.", "quantities": [{"quantity": "segregation energy, in eV: the guest's lowest form at the interface less its lowest in the bulk, so negative where it's bound", "methods_and_checks": ["r²SCAN relaxations, from a learned potential's search, with the other methods as single points on those structures, scaled to their own lattices. They're at 0 K, with one guest in a small periodic cell. A guest is kept to its named sort of site, in the bulk too, though it may prefer another. In our tests on 6 cases at interfaces, twice the area moved the lowest segregation energy by 0.04 eV on average (8% of the mean size, and at most 0.11 eV), and the change in the work of separation by 0.07 eV on average (8% of the mean size, and at most 0.18 eV). Harder searches on other potentials found a form over 0.05 eV lower, in the bulk or at the interface, in none of 20 random cases, and on the faces in 4 of 20. None of those tests had a compound wire or SiO2. An added guest in a conducting compound has many forms. Too few measurements could be compared to pass or fail our segregation energies at interfaces. Against the only one, a loosely measured enthalpy at Al's interface with Al₂O₃, r²SCAN bound the guest too weakly, by 57% of the measured size."], "members": [{"member": "metastable form of the coincidence interface of Si-terminated NiSi2(111) with N-terminated TiN(111)", "note": "The clean interface is only metastable. ", "r²SCAN": -1.72, "PBEsol": -1.58, "RPBE": -1.59}, {"member": "coincidence interface of Si-terminated NiSi2(111) with Si-terminated 3C-SiC(111)", "r²SCAN": -1.35, "PBEsol": -1.14, "RPBE": -1.19}, {"member": "coincidence interface of Si-terminated NiSi2(111) with N-terminated TiN(111)", "r²SCAN": -1.77, "PBEsol": -1.64, "RPBE": -1.62}, {"member": "coincidence interface of Si-terminated NiSi2(111) with Ti-terminated TiN(111)", "r²SCAN": -2.06, "PBEsol": -1.74, "RPBE": -1.81}, {"member": "coincidence interface of Si-terminated NiSi2(111) with Ta-terminated WC-type TaN(0001)", "r²SCAN": -1.95, "PBEsol": -1.67, "RPBE": -1.75}, {"member": "metastable form of the coincidence interface of Si-terminated NiSi2(111) with O-terminated α-quartz SiO2(0001)", "note": "The clean interface is only metastable. ", "r²SCAN": -2.04, "PBEsol": -1.57, "RPBE": -1.71}, {"member": "coincidence interface of Si-terminated NiSi2(111) with O-terminated α-quartz SiO2(0001)", "r²SCAN": -2.06, "PBEsol": -1.65, "RPBE": -1.81}], "agreement": {"margin": 0.05, "all methods": {"on_each_member's_sign": {"agree": 7, "disagree": 0}, "on_each_pair's_order": {"agree": 11, "disagree": 2, "too_close_to_tell": 8}}, "PBEsol against r²SCAN": {"on_each_member's_sign": {"agree": 7, "disagree": 0}, "on_each_pair's_order": {"agree": 11, "disagree": 2, "too_close_to_tell": 8}, "mean_difference": 0.28, "mean_absolute_difference_as_percent_of_the_mean_size": 15.1, "mean_absolute_difference_in_changes_between_members_as_percent_of_their_mean_size": 54.2}, "RPBE against r²SCAN": {"on_each_member's_sign": {"agree": 7, "disagree": 0}, "on_each_pair's_order": {"agree": 16, "disagree": 0, "too_close_to_tell": 5}, "mean_difference": 0.21, "mean_absolute_difference_as_percent_of_the_mean_size": 11.4, "mean_absolute_difference_in_changes_between_members_as_percent_of_their_mean_size": 28.9}}}, {"quantity": "change in the ideal work of separation, in eV for each guest, when the interface is parted into two free faces, with the guest on the face of the wire", "methods_and_checks": ["r²SCAN relaxations, from a learned potential's search, with the other methods as single points on those structures, scaled to their own lattices. They're at 0 K, with one guest in a small periodic cell. A guest is kept to its named sort of site, in the bulk too, though it may prefer another. In our tests on 6 cases at interfaces, twice the area moved the lowest segregation energy by 0.04 eV on average (8% of the mean size, and at most 0.11 eV), and the change in the work of separation by 0.07 eV on average (8% of the mean size, and at most 0.18 eV). Harder searches on other potentials found a form over 0.05 eV lower, in the bulk or at the interface, in none of 20 random cases, and on the faces in 4 of 20. None of those tests had a compound wire or SiO2. An added guest in a conducting compound has many forms. This sort missed its lab check, of the sign of a guest's effect on adhesion. With the guest in the lowest form that counted on either face, r²SCAN (in some cases r²SCAN+rVV10) had the right sign in 12 of 13 cases where it lowers a measured adhesion, and in 6 of 11 where it raises one (3 of 11 before we found values on oxides' faces unsound, and stopped counting them). With the guest kept on the wire's face those were 9 of 13 and 9 of 11. Most of the measurements are loose, and a bare face can be far more reactive than a real one."], "members": [{"member": "metastable form of the coincidence interface of Si-terminated NiSi2(111) with N-terminated TiN(111)", "note": "The clean interface is only metastable. The clean NiSi2 parts more easily within itself, so this isn't where the joint would break, and its own atoms may also gain by staying on the other face. So its faces are metastable, and the value of a guest that disturbs them is unsure by up to about 1.4 eV.", "r²SCAN": -0.79, "PBEsol": -0.44, "RPBE": -0.58}, {"member": "coincidence interface of Si-terminated NiSi2(111) with Si-terminated 3C-SiC(111)", "note": "In r²SCAN, PBEsol and RPBE, on the faces, the cell without the guest is magnetic, and the guest can change its moments. The clean NiSi2 parts more easily within itself, so this isn't where the joint would break, and its own atoms may also gain by staying on the other face. ", "r²SCAN": -0.82, "PBEsol": -0.57, "RPBE": -0.7}, {"member": "coincidence interface of Si-terminated NiSi2(111) with N-terminated TiN(111)", "note": "The clean NiSi2 parts more easily within itself, so this isn't where the joint would break, and its own atoms may also gain by staying on the other face. So its faces are metastable, and the value of a guest that disturbs them is unsure by up to about 1.0 eV.", "r²SCAN": -0.85, "PBEsol": -0.54, "RPBE": -0.71}, {"member": "coincidence interface of Si-terminated NiSi2(111) with Ti-terminated TiN(111)", "note": "In r²SCAN, PBEsol and RPBE, on the faces, the cell without the guest is magnetic, and the guest can change its moments. The clean NiSi2 parts more easily within itself, so this isn't where the joint would break, and its own atoms may also gain by staying on the other face.", "r²SCAN": -0.06, "PBEsol": 0.09, "RPBE": -0.04}, {"member": "coincidence interface of Si-terminated NiSi2(111) with Ta-terminated WC-type TaN(0001)", "note": "In r²SCAN, on the faces, the cell without the guest is magnetic, which may be an artefact. The clean NiSi2 parts more easily within itself, so this isn't where the joint would break, and its own atoms may also gain by staying on the other face.", "r²SCAN": -0.16, "PBEsol": 0.02, "RPBE": -0.1}, {"member": "metastable form of the coincidence interface of Si-terminated NiSi2(111) with O-terminated α-quartz SiO2(0001)", "note": "The clean interface is only metastable. A form that counts on the faces moves three or more of the host's atoms by over 0.6 Å in this narrow cell, so its energy may depend on the coverage. In r²SCAN, PBEsol and RPBE, on the faces, the cell without the guest is magnetic, and the guest can change its moments. The clean NiSi2 parts more easily within itself, so this isn't where the joint would break, and its own atoms may also gain by staying on the other face. So its faces are metastable, and the value of a guest that disturbs them is unsure by up to about 1.2 eV. The bare oxygen-rich face is far more reactive than a real one, and the lowest way of pairing its oxygens wasn't searched for.", "r²SCAN": -0.39, "PBEsol": -0.38, "RPBE": -0.46}, {"member": "coincidence interface of Si-terminated NiSi2(111) with O-terminated α-quartz SiO2(0001)", "note": "The clean NiSi2 parts more easily within itself, so this isn't where the joint would break, and its own atoms may also gain by staying on the other face. The bare oxygen-rich face is far more reactive than a real one, and the lowest way of pairing its oxygens wasn't searched for.", "r²SCAN": -0.4, "PBEsol": -0.24, "RPBE": -0.31}], "agreement": {"margin": 0.05, "all methods": {"on_each_member's_sign": {"agree": 5, "disagree": 1, "too_close_to_tell": 1}, "on_each_pair's_order": {"agree": 18, "disagree": 0, "too_close_to_tell": 3}}, "PBEsol against r²SCAN": {"on_each_member's_sign": {"agree": 5, "disagree": 1, "too_close_to_tell": 1}, "on_each_pair's_order": {"agree": 18, "disagree": 0, "too_close_to_tell": 3}, "mean_difference": 0.201, "mean_absolute_difference_as_percent_of_the_mean_size": 40.6, "mean_absolute_difference_in_changes_between_members_as_percent_of_their_mean_size": 35.0}, "RPBE against r²SCAN": {"on_each_member's_sign": {"agree": 6, "disagree": 0, "too_close_to_tell": 1}, "on_each_pair's_order": {"agree": 18, "disagree": 0, "too_close_to_tell": 3}, "mean_difference": 0.0814, "mean_absolute_difference_as_percent_of_the_mean_size": 20.5, "mean_absolute_difference_in_changes_between_members_as_percent_of_their_mean_size": 27.9}}}, {"quantity": "change in the ideal work of separation, in eV for each guest, when the interface is parted into two free faces, with the guest on the face of the other material", "methods_and_checks": ["r²SCAN relaxations, from a learned potential's search, with the other methods as single points on those structures, scaled to their own lattices. They're at 0 K, with one guest in a small periodic cell. A guest is kept to its named sort of site, in the bulk too, though it may prefer another. In our tests on 6 cases at interfaces, twice the area moved the lowest segregation energy by 0.04 eV on average (8% of the mean size, and at most 0.11 eV), and the change in the work of separation by 0.07 eV on average (8% of the mean size, and at most 0.18 eV). Harder searches on other potentials found a form over 0.05 eV lower, in the bulk or at the interface, in none of 20 random cases, and on the faces in 4 of 20. None of those tests had a compound wire or SiO2. An added guest in a conducting compound has many forms. This sort missed its lab check, of the sign of a guest's effect on adhesion. With the guest in the lowest form that counted on either face, r²SCAN (in some cases r²SCAN+rVV10) had the right sign in 12 of 13 cases where it lowers a measured adhesion, and in 6 of 11 where it raises one (3 of 11 before we found values on oxides' faces unsound, and stopped counting them). With the guest kept on the wire's face those were 9 of 13 and 9 of 11. Most of the measurements are loose, and a bare face can be far more reactive than a real one."], "members": [{"member": "metastable form of the coincidence interface of Si-terminated NiSi2(111) with N-terminated TiN(111)", "note": "The clean interface is only metastable. The clean NiSi2 parts more easily within itself, so this isn't where the joint would break, and its own atoms may also gain by staying on the other face. So its faces are metastable, and the value of a guest that disturbs them is unsure by up to about 1.4 eV.", "r²SCAN": -1.5, "PBEsol": -1.42, "RPBE": -1.31}, {"member": "coincidence interface of Si-terminated NiSi2(111) with Si-terminated 3C-SiC(111)", "note": "In r²SCAN, PBEsol and RPBE, on the faces, the cell without the guest is magnetic, and the guest can change its moments. The clean NiSi2 parts more easily within itself, so this isn't where the joint would break, and its own atoms may also gain by staying on the other face. ", "r²SCAN": -1.9, "PBEsol": -1.73, "RPBE": -1.85}, {"member": "coincidence interface of Si-terminated NiSi2(111) with N-terminated TiN(111)", "note": "The clean NiSi2 parts more easily within itself, so this isn't where the joint would break, and its own atoms may also gain by staying on the other face. So its faces are metastable, and the value of a guest that disturbs them is unsure by up to about 1.0 eV.", "r²SCAN": -1.45, "PBEsol": -1.37, "RPBE": -1.27}, {"member": "coincidence interface of Si-terminated NiSi2(111) with Ti-terminated TiN(111)", "note": "In r²SCAN, PBEsol and RPBE, on the faces, the cell without the guest is magnetic, and the guest can change its moments. The clean NiSi2 parts more easily within itself, so this isn't where the joint would break, and its own atoms may also gain by staying on the other face.", "r²SCAN": -0.97, "PBEsol": -0.97, "RPBE": -0.96}, {"member": "coincidence interface of Si-terminated NiSi2(111) with Ta-terminated WC-type TaN(0001)", "note": "In r²SCAN, on the faces, the cell without the guest is magnetic, which may be an artefact. The clean NiSi2 parts more easily within itself, so this isn't where the joint would break, and its own atoms may also gain by staying on the other face.", "r²SCAN": -1.22, "PBEsol": -1.09, "RPBE": -1.08}], "agreement": {"margin": 0.05, "all methods": {"on_each_member's_sign": {"agree": 5, "disagree": 0}, "on_each_pair's_order": {"agree": 9, "disagree": 0, "too_close_to_tell": 1}}, "PBEsol against r²SCAN": {"on_each_member's_sign": {"agree": 5, "disagree": 0}, "on_each_pair's_order": {"agree": 9, "disagree": 0, "too_close_to_tell": 1}, "mean_difference": 0.092, "mean_absolute_difference_as_percent_of_the_mean_size": 6.5, "mean_absolute_difference_in_changes_between_members_as_percent_of_their_mean_size": 18.2}, "RPBE against r²SCAN": {"on_each_member's_sign": {"agree": 5, "disagree": 0}, "on_each_pair's_order": {"agree": 9, "disagree": 0, "too_close_to_tell": 1}, "mean_difference": 0.114, "mean_absolute_difference_as_percent_of_the_mean_size": 8.1, "mean_absolute_difference_in_changes_between_members_as_percent_of_their_mean_size": 22.9}}}]}